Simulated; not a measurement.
{"formula": "NdScO3", "space_group": "Pnma", "property": "the electronic and static permittivities, Born charges and optical vibrations at Γ", "method": {"name": "the dielectric response, starting from the crystal as relaxed in RPBE", "program": "our DFT code", "run_in": "RPBE", "as_run": ["Our DFT code calculated the response to a field and the vibrations at Γ by perturbation theory in RPBE, for the relaxed crystal."], "by_quantity": ["birefringence: RPBE, of the electrons alone, at long wavelengths; in size", "refractive index: RPBE, of the electrons alone, at long wavelengths"], "in_general": "Perturbation theory gives the electronic permittivity and, except in most magnets, the Born charges. Where it can't take the ground state's functional, another stands in. Harmonic vibrations give the ions' part. Against measurements, r²SCAN's electronic permittivity was typically 5% off (HSE06's 2%), at worst 31% high or 66% low, and the top frequency 3%. Across 120 crystals, r²SCAN's static permittivity was typically 4% off below 20, and 21% above. Our DFT code gives the electrons' response and force constants. A repeat uses VASP. Our own scripts take slopes where runs give only forces or Berry phases, impose symmetry and sum rules, find the modes, and apply Gonze and Lee's formulas.", "caveats": ["Our PAW files hold the 4f electrons of Nd in the core, as those of a trivalent ion, so its 4f moments and levels are left out unless a method treats that shell by name."]}, "notes": ["Our DFT code calculated the response to a field and the vibrations at Γ by perturbation theory in RPBE, for the relaxed crystal."], "values": {"electronic_permittivity": 4.86, "static_permittivity": 30.4, "refractive_index": 2.204, "birefringence": 0.063, "lowest_optical_vibration_at_Γ_in_cm⁻¹": 85, "highest_vibration_at_Γ_without_the_longitudinal_shift_in_cm⁻¹": 618, "highest_vibration_at_Γ_with_the_longitudinal_shift_in_cm⁻¹": 618}, "structure": {"cell": {"a": 5.877, "b": 8.168, "c": 5.65}, "sites": [["Nd", "4c", 0.0554, 0.25, 0.4833], ["Sc", "4a", 0, 0, 0], ["O", "4c", 0.4573, 0.25, 0.6116], ["O", "8d", 0.2005, 0.5593, 0.6999]], "relaxed_in": "RPBE", "starting_structure": "a measured one from the Crystallography Open Database"}, "notes_on_the_results": {"notes": ["Electronic permittivity ε∞, with the ions held: 4.91 along a, 4.69 along b and 4.97 along c, with a mean of 4.86. Well below the gap and above the vibrations, the mean gives a refractive index of 2.204, and the birefringence is 0.063.", "Born charges in e, as means over directions: Nd +3.98 (principal values +3.63, +3.96 and +4.36), Sc +4.05, O1 −2.69 (principal values −3.15, −2.93 and −1.99), O2 −2.67 (principal values −3.36, −2.49 and −2.17).", "Static permittivity, with the ions free and the cell held: 27.7 along a, 31.3 along b and 32.3 along c, with a mean of 30.4. Of the 25.6 that the ions add to the mean, 4.53 comes from the vibration at 130 cm⁻¹ (kinetic energy 66% O, 22% Nd and 12% Sc), 4.50 from that at 154 cm⁻¹ (54% O, 31% Nd and 15% Sc) and 3.06 from that at 255 cm⁻¹ (73% Sc and 27% O). The lowest vibration that adds 0.1 or more is at 94 cm⁻¹ (81% Nd and 14% Sc), and adds 0.21. The polar vibrations' mean frequency, weighted by what each adds and taken over inverse squares, is 181 cm⁻¹.", "Optical vibrations at Γ, without the longitudinal shift, run from 85 to 618 cm⁻¹, and number 57. The lowest one's kinetic energy is 81% Nd and 13% O, and the highest one's 100% O. With the field that a long polar wave brings, the polar vibrations reach 614 cm⁻¹ at most, so the highest frequency is still the 618 of one that isn't polar."]}, "run_times": {"this_calculation": ["Our DFT code, RPBE DFPT Γ-point phonons, permittivity and Born charges with their ground state (20 atoms, 36 k-points, 144-point k-mesh for the field's response in a reduced basis): 93 s on 16 vCPUs (AMD EPYC)."]}}